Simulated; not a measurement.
{"formula": "Ce3NiSi3", "space_group": "Imm2", "property": "plasma frequency and Fermi velocity", "method": {"name": "r²SCAN", "program": "The DFT code and BoltzTraP2 26.3.1", "known_error": "In our tests on 28 metals, its plasma frequencies missed the measured ones by 13% in the median and were mostly too high, most of all in the magnets Fe and FeSn, at 1.7 and 2.6 times the measured."}, "notes": ["BoltzTraP2 interpolated the bands from 605 irreducible k-points. The sums over the Fermi surface are at 300 K, without spin–orbit coupling. The plasma frequency is Drude's, unscreened. All electrons are taken to have one mean free path λ, which isn't calculated. Correlations that make electrons heavier are left out.", "These are the figures of the magnetic order that is given, and can change much with that order.", "Where Ce's 4f states lie at the Fermi level, their correlation can make the real velocity and plasma frequency far lower.", "The remaining notes are on the crystal's structure and ground state.", "r²SCAN leaves the 4f electron of trivalent Ce at the Fermi level, which can make an insulator a metal. A partly filled 4f shell has several states in r²SCAN, and a calculation can end in one that is up to 0.1 eV per atom above the lowest.", "r²SCAN can give a metal moments that are too large, or that the real one lacks, and can choose the wrong order."], "caution": "The crystal's structure or ground state is in some doubt; see the notes after the results.", "structure": {"cell": {"a": 4.024, "b": 4.261, "c": 17.99}, "sites": [["Ce", "2a", 0, 0, 0], ["Ce", "2a", 0, 0, 0.3674], ["Ce", "2b", 0, 0.5, 0.6792], ["Ni", "2b", 0, 0.5, 0.1141], ["Si", "2a", 0, 0, 0.5489], ["Si", "2a", 0, 0, 0.818], ["Si", "2b", 0, 0.5, 0.2389]], "relaxed_in": "r²SCAN", "starting_structure": "a calculated one from the Alexandria database"}, "values": {"plasma_frequency_eV": 1.39, "rms_fermi_velocity_1e5_m_per_s": 1.24, "resistivity_times_mean_free_path_1e-16_ohm_m2": 38.2, "lowest_plasma_frequency_eV": 0.78, "highest_plasma_frequency_eV": 1.69, "resistivity_times_mean_free_path_along_best_axis_1e-16_ohm_m2": 25.2, "resistivity_times_mean_free_path_along_worst_axis_1e-16_ohm_m2": 104, "spin_polarisation_of_current_percent": -19}, "ground_state": {"method": "r²SCAN", "program": "dft", "energy_above_hull_meV_per_atom": 19, "magnetic_order": "ferromagnetic", "kind_of_order_is_decided_in_this_method": false}, "notes_on_the_results": {"notes": ["The plasma frequency is 1.69 eV along a, 1.54 along b and 0.78 along c, with a root mean square of 1.39.", "The resistivity times λ is 25.2 × 10⁻¹⁶ Ω m² along a, 34.0 along b and 104 along c, with a harmonic mean of 38.2.", "The mean plasma frequency is 0.89 eV for the majority spin and 1.08 eV for the minority spin, which add in squares. In these sums the two spins have 0.87 and 0.20 states per eV and atom, with root-mean-square velocities of 0.87 and 2.22 × 10⁵ m/s. With one relaxation time, the current's spin polarisation is 19%, in favour of the minority spin.", "The remaining notes are on the crystal's structure and ground state.", "Learned potentials relaxed some other structures of this formula and put them higher, and DFT didn't calculate them, so one may still be lower.", "The magnetic order is undecided, since the lowest states are too close to rank with confidence."]}, "run_times": {"this_property": ["r²SCAN single point with band energies, 5 runs (7 atoms, 576 k-points, spin-polarised): from 32 s (bands at 98 k-points) to 54 s (bands at 320 k-points) on 16 vCPUs (Intel Xeon), summing to 3.4 min.", "BoltzTraP2, band interpolation and Boltzmann transport, 3 runs (7 atoms, 16 bands): from 5 s (98 irreducible k-points) to 9 s (605 irreducible k-points) on 4 vCPUs (AMD EPYC), summing to 19 s.", "Together these used 55 vCPU-minutes."]}}